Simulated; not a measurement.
{"material": "amorphous B₆₀N₄₀ at 2.316 g/cm³", "nominal_atomic_percent": {"B": 60.0, "N": 40.0}, "how_its_cells_were_made": "Learned potentials (NEPs) cooled 6 melts of about 100 atoms (starting temperature 3800 to 4200 K) at 8.5 to 150 K/ps, at the stated density. Of several coolings of each, the amorphous one of lowest energy was annealed by the learned potential PET-MAD. The amorphous ones were 3 from NEP89. VASP, in r²SCAN+rVV10 without spin, then relaxed each glass's atoms at 0 K. Springs hindered gas molecules from forming while it was hot. The density is an input. So fast a quench leaves far more dangling bonds than a real film has, and the composition may really crystallise or unmix.", "cell": "Number 1 of 3. One cell's values scatter about the glass's.", "atoms_in_the_cell": {"B": 60, "N": 40}, "structure": {"method": "A learned potential's quench, last relaxed in r²SCAN+rVV10 by our DFT code.", "cubic_cell_side_angstrom": 9.534, "positions_angstrom": {"B": [[8.43, 3.54, 6.26], [2.87, 4.27, 1.78], [6.85, 6.64, 4.02], [4.17, 3.97, 4.31], [4.11, 5.95, 8.75], [4.12, 1.88, 7.42], [3.8, 2.02, 1.48], [1.31, 8.46, 9.41], [0.99, 5.46, 7.44], [9.11, 9.0, 8.79], [6.26, 1.51, 8.61], [6.63, 9.43, 7.13], [6.11, 5.82, 9.43], [6.7, 3.59, 4.53], [1.37, 2.3, 1.9], [0.96, 0.37, 6.73], [2.31, 1.61, 4.39], [5.8, 7.14, 6.5], [6.48, 8.92, 4.82], [9.41, 9.26, 1.15], [4.72, 9.13, 1.29], [0.49, 5.98, 0.17], [7.29, 4.83, 7.53], [5.18, 1.62, 4.64], [5.33, 7.02, 8.23], [9.47, 1.62, 1.45], [5.37, 8.57, 9.16], [8.53, 1.54, 7.7], [4.58, 5.68, 4.46], [1.62, 4.43, 5.06], [3.72, 1.02, 5.36], [7.52, 5.1, 3.58], [2.47, 3.27, 4.1], [3.72, 7.88, 9.15], [8.67, 2.67, 0.4], [5.17, 3.87, 8.21], [2.34, 0.09, 2.16], [1.26, 8.86, 4.35], [0.79, 6.61, 4.57], [5.44, 3.92, 1.58], [0.05, 7.29, 8.64], [7.46, 7.26, 1.38], [7.34, 1.49, 5.45], [2.68, 9.44, 7.47], [6.34, 8.54, 1.13], [9.44, 3.58, 8.71], [0.56, 4.81, 2.74], [6.81, 5.93, 2.14], [0.74, 7.38, 6.06], [2.49, 5.84, 1.21], [7.44, 8.61, 2.5], [2.25, 1.56, 6.29], [3.76, 7.7, 3.05], [6.19, 1.52, 1.7], [2.87, 4.03, 7.24], [7.13, 5.34, 5.19], [8.22, 0.8, 0.61], [0.61, 7.53, 2.19], [6.9, 7.46, 9.25], [7.94, 3.43, 1.76]], "N": [[8.71, 8.05, 1.83], [5.32, 3.08, 4.52], [2.99, 2.62, 7.05], [8.51, 4.45, 2.63], [6.52, 2.95, 1.86], [3.94, 4.63, 8.06], [5.27, 2.44, 8.06], [3.62, 8.75, 2.22], [3.89, 6.7, 3.86], [0.11, 0.52, 7.87], [0.61, 4.84, 8.76], [1.81, 4.71, 6.5], [3.75, 0.51, 6.73], [0.9, 7.68, 3.62], [1.92, 0.4, 3.68], [0.81, 5.25, 4.18], [5.88, 6.16, 5.26], [7.13, 0.35, 1.61], [7.75, 2.83, 5.17], [2.55, 8.7, 8.61], [6.35, 0.82, 4.58], [2.5, 1.47, 1.55], [0.62, 6.81, 7.33], [0.96, 6.07, 1.61], [6.41, 4.63, 8.51], [4.06, 3.46, 1.55], [7.01, 8.08, 3.83], [9.01, 2.97, 7.41], [5.91, 0.14, 8.33], [5.86, 5.3, 1.3], [7.69, 1.7, 9.07], [1.65, 3.67, 2.42], [3.29, 6.55, 0.25], [7.94, 4.96, 6.36], [1.31, 8.72, 1.34], [4.89, 1.11, 1.35], [8.17, 7.89, 8.53], [7.57, 0.92, 6.7], [6.23, 8.43, 6.16], [0.93, 8.8, 5.78]]}}, "density": {"method": "It's an input.", "g_per_cm3": 2.32}, "pressure": {"method": "The static pressure at that density, in r²SCAN+rVV10 by our DFT code.", "known_error": "It was within 1.5 GPa of VASP's in 19 films. It depends on the quench, and isn't a prediction of a deposited film's stress.", "gpa": -1.8}, "thermal_conductivity": {"method": "Calculated by the harmonic theory of Allen and Feldman, in r²SCAN+rVV10 without spin, by our plane-wave PAW DFT code. That relaxed the cell's atoms again at its volume, to 0.003 eV/Å, and found its force constants by perturbation theory, at 500 eV and the k-point (¼, ¼, ¼). They were interpolated to 4×4×4 wavevectors, with the long-ranged forces of the Born charges. A mode's diffusivity sums its couplings to the others by the heat flux, and we gave that sum's delta function a Gaussian's standard deviation of 2.3 meV, which is four spacings of the lower half of the modes. The modes have Bose–Einstein statistics, and the structure is frozen at every temperature. Anharmonicity, the long free paths of sound waves, any electrons' heat and a film's interfaces are left out.", "known_error": "It failed its check, and can read far too low. For 17 films of silicon nitride, silicon and carbon at room temperature, it gave a median 0.7 of the measured value, and 0.4 to 1.0 for eight in ten. It told them apart no better than one constant does. Hydrogenated silicon came out at a third of the measured value, and a bulk diamond-like carbon at under a tenth. Three carbon films read 0.8 to 1.5 at room temperature, and 0.4 to 0.9 at 100 K.", "cautions": ["Some of these results are doubtful; see the notes after them."], "at_300_k_w_per_m_k": 1.47, "along_x_y_and_z_at_300_k_w_per_m_k": [1.27, 1.91, 1.24], "by_temperature_w_per_m_k": {"100 K": 0.404, "150 K": 0.715, "200 K": 1.01, "250 K": 1.27, "300 K": 1.47, "400 K": 1.77, "500 K": 1.97, "600 K": 2.1}, "notes_on_the_results": {"cautions": ["In this cell, halving or doubling the Gaussian changes the value at 100 K by 20%."]}}, "dielectric_response": {"method": "Perturbation theory in r²SCAN+rVV10 by our DFT code, on a shifted 2×2×2 mesh, with the ions' part from the harmonic modes at Γ. One soft mode can dominate that part in a cell.", "known_error": "These weren't checked against measurements, and defect levels in a quenched cell's gap can inflate them. In 16 cells the electronic constant was a median 7% above that of a method in VASP, and the static one 11%.", "electronic_dielectric_constant": 6.72, "static_dielectric_constant": 9.66, "mean_born_charges_e": {"B": 1.47, "N": -2.21}}, "notes_on_the_results": {"remarks": ["3 of the 6 melts ended with crystallites or stacked layers, and are left out."]}, "run_times": ["r²SCAN+rVV10 relaxation, perturbation theory with a field and Allen–Feldman sums in our DFT code (100 atoms): 434 s on 16 vCPUs (AMD EPYC)."]}